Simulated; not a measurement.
{"formula": "FrRa2Ni2F9", "space_group": "R3m", "property": "effective masses", "method": {"name": "r²SCAN+U without spin–orbit coupling or phonons, as the bare bands' conductivity masses, averaged over each edge's carriers at 300 K", "program": "The DFT code and BoltzTraP2 26.3.1"}, "notes": ["A carrier's mass is the harmonic mean over directions.", "The distance to the next band is the least at one k-point, among the states within 0.1 eV of the edge.", "A density-of-states mass is that of one band with both spins which would hold as many carriers.", "Spin–orbit coupling on its heavy atoms can change the masses markedly.", "The moments are held in their order, which a real crystal may have lost at 300 K. Another order, even of nearly the same energy, can halve or double a heavy mass.", "Values are capped at 50 mₑ. A heavier mass is only rough, and the interpolation's noise can make it far too light.", "These masses can depend strongly on the U, and with the same U two codes differed by a quarter in one of our tests. Real carriers in such a crystal may hop as small polarons, which are left out.", "Coordinates of k are in the reciprocal axes of the conventional cell.", "The remaining notes are on the crystal's structure and ground state.", "Nearly all the compounds of Fr and Ra from which the hull is built are copies of like elements' compounds, so a missing competing phase is likelier than usual.", "In our tests on five chlorides and bromides, the gap in r²SCAN with a U was up to 1.5 eV too narrow. We have tested no fluoride, whose gap may be several eV too narrow.", "With spin–orbit coupling a gap in r²SCAN+U is usually too narrow, so it needn't be nearer the real one than the gap without.", "r²SCAN+U can choose the wrong magnetic order, or give one to a crystal that really has none."], "caution": "Some of these results are doubtful; see the notes after them.", "values": {"electron_mass_mₑ": 13, "electron_masses_by_direction_mₑ": {"in the ab plane": 8.7, "along c": "over 50"}, "electron_density_of_states_mass_mₑ": 14, "effective_density_of_conduction_states_at_300_K_per_cm3": 1.3e+21, "conduction_bottom_at": "zone-boundary point k = (0.5, 0, 0.5)", "distance_to_the_next_conduction_band_of_its_spin_eV": 0.04, "distance_to_the_conduction_bottom_of_the_other_spin_eV": 0.02, "hole_mass_mₑ": 7.3, "hole_masses_by_direction_mₑ": {"in the ab plane": 5.8, "along c": 15}, "hole_density_of_states_mass_mₑ": 6.0, "effective_density_of_valence_states_at_300_K_per_cm3": 3.7e+20, "valence_top_at": "zone-boundary point k = (0, 0, 1.5)", "distance_to_the_next_valence_band_of_its_spin_eV": 0.0, "distance_to_the_valence_top_of_the_other_spin_eV": 0.18}, "structure": {"cell": {"a": 5.947, "c": 21.833}, "sites": [["Fr", "3a", 0, 0, 0], ["Ra", "3a", 0, 0, 0.2146], ["Ra", "3a", 0, 0, 0.4208], ["Ni", "3a", 0, 0, 0.6034], ["Ni", "3a", 0, 0, 0.8267], ["F", "9b", 0.16, 0.84, 0.5436], ["F", "9b", 0.1675, 0.8325, 0.3155], ["F", "9b", 0.1631, 0.8369, 0.7803]], "relaxed_in": "r²SCAN+U (U = 2.4 eV on Ni)", "starting_structure": "a guess, made by putting other elements into another crystal's structure, with its cell estimated from like compounds, by learned potentials and a fit to DFT's volumes"}, "ground_state": {"method": "r²SCAN+U", "program": "dft", "energy_above_hull_meV_per_atom": 16, "magnetic_order": "ferrimagnetic"}, "notes_on_the_results": {"notes": ["Electrons, whose edge lies at the zone-boundary point k = (0.5, 0, 0.5): 8.74 mₑ in the ab plane and 160 along c, with a harmonic mean of 12.8. Their density-of-states mass, that of one band with both spins which would hold as many carriers as all their valleys do, is 13.9 mₑ. At the edge's own wavevector, the next band of its spin lies 0.18 eV higher. Among the states within 0.1 eV of the edge, that vertical distance falls to about 0.04 eV. The other spin's edge lies about 0.02 eV higher.", "Two bands of one spin meet at the valence top, to within 5 meV.", "The remaining notes are on the crystal's structure and ground state.", "Its opposed Ni moments are equal, as in an antiferromagnet, and it counts as ferrimagnetic only because no symmetry relates their sites."], "on_the_method": {"known_error": "We have no test on magnets or on bands as narrow as its electrons' and holes', whose masses depend strongly on the functional and the U, and whose real carriers often hop as small polarons."}}, "run_times": {"this_property": ["r²SCAN+U single point with band energies, 5 runs (14 atoms, 196 k-points, spin-polarised): from 49 s (bands at 32 k-points) to 2.4 min (bands at 181 k-points) on 16 vCPUs, summing to 7.2 min.", "BoltzTraP2, band interpolation and Boltzmann transport (14 atoms, 14 bands, 218 irreducible k-points): 7 s on 4 vCPUs (Intel Xeon).", "Together these used 1.9 vCPU-hours."]}}